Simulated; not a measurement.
{"formula": "ZrTi2Zn9", "space_group": "R-3m", "property": "orbital make-up of the electronic states", "method": {"name": "r²SCAN, with Löwdin's projections of the states", "program": "our DFT code", "known_error": "In our tests on 61 crystals, our DFT code and VASP agreed within 0.05 eV on a centre and 1 point on a share nine times in ten, but another choice of orbitals often changes a share by 10 to 60% of itself, and typically moves a centre by 0.1 eV, or by 0.3 for an early metal's d and 0.7 for a metal's p."}, "notes": ["Our DFT code projects the states on free atoms' orbitals, made orthogonal by Löwdin's method, and our own script averages over energy, so counts and shares are approximate.", "A shell's centre is the mean energy of the middle 80% of its filled states, over all its element's atoms, and its marks are the means around their 10% and 90% points. Its count includes its share of the bonds, so a formally empty shell has one too.", "In our tests against measurement (in arXiv:1505.05245 and arXiv:2007.11150), r²SCAN put the d states of Zn and Cd 1.6 to 3.2 eV too high.", "Energies are from the Fermi level, and states are counted down to −17 eV. A shell may have gaps between its marks, so its centre is a mean and needn't be a level. Weight in a distant band can pull a mark far out, and the centre too.", "Densities of states are of both spins, and are converged to about 5%, except beside narrow peaks and in dips. Those at the Fermi level are averaged over about 0.1 eV, so beside a steep edge they take in its tail.", "The rest of the states lies in shells that aren't named, such as most elements' outer s, or in no orbital, as between the atoms. Most metals' empty p shells aren't projected on, so their neighbours' counts and shares take in part of that weight.", "The remaining notes are on the crystal's structure and ground state.", "r²SCAN can give a metal moments that are too large, or that the real one lacks, and can choose the wrong order."], "structure": {"cell": {"a": 5.056, "c": 24.423}, "sites": [["Zr", "3a", 0, 0, 0], ["Ti", "6c", 0, 0, 0.1449], ["Zn", "3b", 0, 0, 0.5], ["Zn", "6c", 0, 0, 0.3346], ["Zn", "18h", 0.1634, 0.8366, 0.2479]], "relaxed_in": "r²SCAN", "starting_structure": "a calculated one from the Alexandria database"}, "values": {"filled_shells": {"Zr 4d": {"electrons_per_atom": 3.7, "centre_eV": -1.87, "lower_mark_eV": -6.2, "upper_mark_eV": -0.3}, "Ti 3d": {"electrons_per_atom": 3.2, "centre_eV": -1.27, "lower_mark_eV": -4.3, "upper_mark_eV": -0.3}, "Zn 3d": {"electrons_per_atom": 10.0, "centre_eV": -7.71, "lower_mark_eV": -8.5, "upper_mark_eV": -7.1}}, "states_at_the_fermi_level_per_eV_per_atom": 0.39, "mean_states_per_eV_per_atom_in_ranges_from_the_fermi_level": {"−1.5 to 0 eV": 0.55, "−0.3 to 0 eV": 0.42, "0 to 0.3 eV": 0.5, "0 to 1.5 eV": 0.5}, "shares_at_the_fermi_level_percent": {"Ti 3d": 40, "Zr 4d": 29, "Zn 3d": 2, "the rest": 29}, "states_at_the_fermi_level_per_eV_per_atom_of_its_element": {"Zr 4d": 1.37, "Ti 3d": 0.94, "Zn 3d": 0.01}}, "ground_state": {"method": "r²SCAN", "program": "our DFT code", "energy_above_hull_meV_per_atom": 27, "magnetic_order": "antiferromagnetic"}, "notes_on_the_results": {"notes": ["Within 1.5 eV of the Fermi level the density of states, per eV and atom and averaged over about 0.1 eV, is highest (0.72) at +1.40 eV. Within 1.5 eV of the Fermi level it is lowest (0.24) at +0.70 eV."]}, "run_times": {"this_property": ["Our DFT code, r²SCAN single point with density of states (24 atoms, 8×8×8 k-mesh, 15×15×15 k-mesh for the density of states, spin-polarised): 4.0 min on 16 vCPUs (AMD EPYC)."]}}